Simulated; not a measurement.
{"step": "Ti(N(CH3)2)2Cl2* + H* → Ti(N(CH3)2)2Cl* + HCl*", "face": "C54-TiSi₂(131)", "about": "Part of a network of reactions for the thermal atomic layer deposition of TiSi2 on itself. The slab was cut from the crystal at rev-vdW-DF2's lattice (a = 4.805, b = 8.267, c = 8.541 Å), and is 7.5 Å thick, with its lowest 50% of atoms held and Si and Ti outermost. In rev-vdW-DF2 its surface energy is 10% above that of the lowest face that was tried, (111), at chemical potentials midway between those of the film's equilibria with its two neighbouring solids. In rev-vdW-DF2's tests of this slab with Cl, CO and an adatom, a finer k-mesh than the energies' moved an energy of adsorption by up to 0.01 eV (0.8%), a wider cell (where the site was the same) by 0.008 eV (0.5%), and more held layers by 0.01 eV (0.7%), where the percentages are of those energies' mean size. By rev-vdW-DF2's static energies this ending would take up more Si even at the film's Si-poor limit, so a lone fragment here binds to a face that would probably be partly covered. The film is taken to be this form of the crystal, though it may grow in another, or be amorphous.", "method": "Plane-wave PAW DFT in our DFT code. rev-vdW-DF2 made the structures and vibrations, from starts that learned potentials proposed, and r²SCAN+rVV10, optB88-vdW and RPBE are single points on those structures. optB88-vdW is close kin to rev-vdW-DF2, so their agreement shows little, and RPBE has no dispersion, so it binds large fragments too weakly. A star marks what is adsorbed. Each fragment is alone in its cell on a clean face, where a film that grows is crowded and rough. Energies are electronic, with no zero-point energy unless they say so. The slab is Ti24Si48, with its lowest 36 atoms held, in a cell of 1.11 nm² by 25 Å, with a dipole correction. Its k-mesh is 2×2 shifted for structures and 3×3 shifted for energies, which are extrapolated from a Gaussian smearing of 0.2 eV. Each energy had a search for lower electronic states. rev-vdW-DF2's also tested for a magnet, and the other methods have spin only where it found one. Wavenumbers are with the slab held still, so by the reduced mass the stretch of a bond to one of its atoms is too low, by up to about half where that atom is much the lighter. Reactants and products are each at their lowest found, and apart, from runs that aren't among those timed here. For a metal complex that any cycle doses, a whole silane, H2, O2, O3 and N2O, that is only among the forms in which it lands from the gas. Atoms count as bonded within 1.22 times the sum of their covalent radii plus 0.1 Å, and hollows of different stacking aren't told apart.", "search": "The learned potential PET-MAD began 18 scans and 40 guesses with the bonds half made, and refined the lowest, which it also tried at 24 other places. Another learned potential climbed from 32 copies of the lowest tops. DFT tried 2 of the lowest paths, and a lower one may exist. Moves between sites and conformers are taken to be faster than the step. One calculator jumped between all these structures, which is the likely cause of any warning on its trajectory's energy.", "known_errors": ["Against 15 barriers of small molecules on Ru, Rh, Ir and NiAl, derived from measurements (three are those of functionals that match molecular beams, one of them RPBE), the mean absolute error was 0.41 eV (46% of the mean size) in rev-vdW-DF2, 0.50 (55%) in r²SCAN+rVV10, 0.35 (39%) in optB88-vdW and 0.16 (18%) in RPBE. On average rev-vdW-DF2 put the 7 from the gas 0.56 eV (77%) too low, the 5 splittings on the surface 0.29 eV (31%) too low and the 3 recombinations 0.28 eV (22%) too high. In rev-vdW-DF2, 29 differences between them of over 0.2 eV (0.87 on average) were 58% off, and 86% had the right sign. So rev-vdW-DF2 missed our pass mark (0.2 eV and 25%, with differences under 50% off and 85% right in sign). RPBE met it. Trends between faces are barely tested. No measured case had a halogen, a precursor or a large ligand, or was on Mo or a silicide.", "In all 26 whole reactions that were checked against tabulated enthalpies (of metal halides, carbonyls and RuO₄), all four methods put the way from the gaseous precursor to the film too far uphill, by a mean 1.6 to 1.9 eV a molecule (47% to 57% of the mean size). Their spread doesn't show this error, and how it's shared among the steps is unknown.", "A random 162 steps were searched again on PET-MAD alone, about three times as hard and from another seed. In rev-vdW-DF2 its top was over 0.1 eV lower (about 14% of a typical barrier) in 24, and that much higher in 11. Only 10 of the lower ones were converged saddles that lead to the products, and those were at most 0.5 eV lower.", "As a test of the program alone, VASP made r²SCAN+rVV10 single points on the same structures for 1099 steps of smaller fragments without spin. Its barriers differed from our DFT code's by a mean 0.004 eV (0.6% of their mean size), and by at most 0.03."], "outcome": "The top is a saddle that was converged on DFT's forces, with a negative curvature along its mode. DFT relaxations from its two sides gave the structures before and after it. Those could stop at 0.05 eV/Å, so either may be a shelf and no true minimum.", "top_above_the_reactants_eV": {"rev-vdW-DF2": 1.57, "r²SCAN+rVV10": 1.68, "optB88-vdW": 1.58, "RPBE": 1.23, "range": "0.45 eV, 30% of their mean size (0.11 eV without RPBE)"}, "rates": {"about": "By transition-state theory, at kT/h over the highest in free energy of the top and the two sides, with no tunnelling, diffusion or count of equivalent paths. Where two fragments meet, a constant is per site, and is to be multiplied by both coverages. The adsorbate's atoms vibrate harmonically on a rigid slab, with imaginary modes and those under 50 cm⁻¹ raised to that, which understates the entropy of what is loosely bound.", "°C": [200, 300, 400], "forward": {"rev-vdW-DF2_zero_point_change_to_the_top_eV": -0.11, "rev-vdW-DF2_prefactor_over_the_top_at_300_°C_per_s": "1.9e+14", "log10_rate_constant_per_s": {"rev-vdW-DF2": [-1.4, 1.5, 3.5], "r²SCAN+rVV10": [-2.6, 0.5, 2.6], "optB88-vdW": [-1.5, 1.4, 3.4], "RPBE": [2.2, 4.4, 6.0], "range": [4.8, 3.9, 3.4], "range_without_RPBE": [1.2, 1.0, 0.9]}}}, "in_rev-vdW-DF2": {"apart": {"Ti(N(CH3)2)2Cl2*": "Ti to 3 Si and 2 Ti; N to 1 Ti; C to 1 Ti; N to 1 Si; Cl to 1 Ti", "H*": "H to 2 Ti", "Ti(N(CH3)2)2Cl*": "Ti to 3 Si and 2 Ti; N to 1 Ti (×2)"}, "along_the_path": {"before": {"eV_against_the_top_on_the_structures_mesh": -1.02, "parting_Ti1–Cl20_Å": 2.59, "forming_Cl20–H22_Å": 2.42, "bonded": "Ti to 2 Si and 2 Ti; C to 1 Ti; N to 1 Ti; Cl to 1 Ti (×2); H to 1 Si and 1 Ti"}, "top": {"eV_against_the_top_on_the_structures_mesh": 0.0, "parting_Ti1–Cl20_Å": 3.61, "forming_Cl20–H22_Å": 1.47, "bonded": "Ti to 2 Si and 2 Ti; N to 1 Ti; Cl to 1 Ti"}, "after": {"eV_against_the_top_on_the_structures_mesh": -0.28, "parting_Ti1–Cl20_Å": 4.58, "forming_Cl20–H22_Å": 1.33, "bonded": "Ti to 2 Si and 3 Ti; N to 1 Ti; Cl to 1 Ti"}}, "at_the_top": {"bonds_to_the_slab_Å": {"Ti1–Si(s)": [2.55, 2.63], "Ti1–Ti(s)": [2.99, 3.36], "N15–Ti(s)": [2.1], "Cl21–Ti(s)": [2.42]}, "own_bonds_Å": {"Ti1–N6": 1.89, "C2–N6": 1.44, "Ti1–C7": 2.59, "N6–C7": 1.46, "Ti1–N15": 2.09, "C11–N15": 1.48, "N15–C16": 1.47, "Ti1–Cl21": 2.45, "Cl20–H22": 1.47}, "bader_charge_e": -0.36, "bader_charges_e": {"Ti1": 1.59, "C2": 0.35, "N6": -1.08, "C7": 0.3, "C11": 0.28, "N15": -1.17, "C16": 0.28, "Cl20": -0.46, "Cl21": -0.68}, "work_function_eV": {"clean": 4.38, "with_it": 3.82}, "d_band_centre_of_the_bonded_atoms_when_clean_eV": 1.04, "largest_move_of_a_slab_atom_Å": 0.14, "wavenumbers_cm-1": "187i 53 66 73 88 92 103 111 113 121 134 168 172 184 198 228 228 251 267 282 294 301 329 358 410 421 477 551 617 787 877 893 1021 1036 1041 1057 1088 1094 1114 1145 1199 1238 1380 1382 1387 1403 1409 1410 1413 1419 1428 1435 1446 1468 2856 2865 2872 2881 2907 2910 2921 2927 2940 2954 2985 2986", "structure_Å": "Ti1 0.00 0.00 1.86; C2 0.73 -2.81 3.20; H3 -0.02 -3.31 3.85; H4 1.73 -2.94 3.66; H5 0.73 -3.31 2.22; N6 0.42 -1.40 3.04; C7 0.41 -0.69 4.32; H8 -0.29 -1.16 5.04; H9 1.42 -0.65 4.77; H10 0.08 0.36 4.19; C11 -2.69 -1.22 2.74; H12 -2.49 -2.15 2.17; H13 -3.79 -1.09 2.82; H14 -2.28 -1.37 3.75; N15 -2.08 -0.06 2.08; C16 -2.51 1.18 2.75; H17 -2.02 2.06 2.30; H18 -3.60 1.32 2.64; H19 -2.27 1.14 3.83; Cl20 3.51 -0.64 2.45; Cl21 1.03 2.16 2.41; H22 2.99 -1.62 1.48; Si(s) -0.18 0.69 -0.68; Ti(s) 2.32 -0.41 -0.54; Ti(s) -2.31 -0.58 0.05; Si(s) 0.16 -1.73 -0.02; Ti(s) 1.37 2.59 0.06"}}, "notes": ["HCl* has no energy, as it relaxed to Cl* + H*."], "run_times": ["a search for a fragment's poses with the learned potential PET-MAD (93 atoms): 1,150 s on 16 vCPUs (AMD EPYC).", "a search for a step's saddles with the learned potential PET-MAD (94 atoms): 1,869 s on 16 vCPUs (AMD EPYC).", "rev-vdW-DF2 search for a saddle and its ends in our DFT code, with the learned potential PET-MAD choosing the steps, 2 runs (94 atoms): 350 to 684 s each on 16 vCPUs (AMD EPYC, Intel Xeon).", "rev-vdW-DF2 relaxation of a slab in our DFT code (72 atoms): 31 s on 16 vCPUs (AMD EPYC).", "rev-vdW-DF2 single point on a slab in our DFT code, with a search for lower electronic states, 3 runs (72 to 94 atoms): 14 to 344 s each on 16 vCPUs (AMD EPYC).", "r²SCAN+rVV10 single point on a slab in our DFT code, with a search for lower electronic states, 2 runs (72 to 94 atoms): 104 to 214 s each on 16 vCPUs (AMD EPYC, Intel Xeon).", "optB88-vdW single point on a slab in our DFT code, with a search for lower electronic states, 2 runs (72 to 94 atoms): 31 to 62 s each on 16 vCPUs (AMD EPYC).", "RPBE single point on a slab in our DFT code, with a search for lower electronic states, 2 runs (72 to 94 atoms): 39 to 40 s each on 16 vCPUs (AMD EPYC, Intel Xeon).", "searches for saddles and their ends with a learned potential, and not DFT (94 atoms): 16 s on one shared H100.", "rev-vdW-DF2 force constants of an adsorbate by finite differences in our DFT code, 4 runs (94 atoms): 365 to 635 s each on 16 vCPUs (AMD EPYC, Intel Xeon)."]}